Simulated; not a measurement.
{"step": "Al(CH3)3* → Al(CH3)2* + CH3*", "covered_by": "(Cp)*, 5 in the cell, or 3.1 a nm²", "abbreviations": {"Cp": "cyclopentadienyl, C5H5"}, "face": "RuAl(100)", "about": "Part of a network of reactions for the thermal atomic layer deposition of RuAl on itself. The slab was cut from the crystal at rev-vdW-DF2's lattice (a = 2.993 Å), and is 8.8 Å thick, with its lowest 57% of atoms held and Al outermost. In rev-vdW-DF2 it had the lowest surface energy of 8 endings of 5 low-index faces that aren't polar, each in its smallest cell, at chemical potentials midway between those of the film's equilibria with its two neighbouring solids. In rev-vdW-DF2's tests of this slab with Cl, CO and an adatom, a finer k-mesh than the energies' moved an energy of adsorption by up to 0.02 eV (0.9%), a wider cell (where the site was the same) by 0.02 eV (0.9%), and more held layers by 0.02 eV (1.2%), where the percentages are of those energies' mean size.", "method": "Plane-wave PAW DFT in our DFT code. rev-vdW-DF2 made the structures and vibrations, from starts that learned potentials proposed, and r²SCAN+rVV10, optB88-vdW and RPBE are single points on those structures. optB88-vdW is close kin to rev-vdW-DF2, so their agreement shows little. RPBE has no dispersion, so it binds large fragments too weakly, to the slab and to each other. A star marks what is adsorbed. Energies are electronic, with no zero-point energy unless they say so. PET-MAD ran with D3 dispersion. The slab is Al72Ru54, with its lowest 72 atoms held, in a cell of 1.61 nm² by 30 Å, with a dipole correction. Its k-mesh is 2×2 shifted for structures and 3×3 for energies, which are extrapolated from a Gaussian smearing of 0.2 eV. Each energy had a search for lower electronic states. rev-vdW-DF2's also tested for a magnet, and the other methods have spin only where it found one. In a bond or a structure the slab's atoms are marked (s) and the layer's (l), and z is from the slab's highest atom under the layer alone. Atoms count as bonded within 1.22 times the sum of their covalent radii plus 0.1 Å, and hollows of different stacking aren't told apart. Wavenumbers are with the slab held still, so by the reduced mass the stretch of a bond to one of its atoms is too low, by up to about half where that atom is much the lighter. The layer is held still too, so the stretch of a heavy atom's bond to one of its light atoms can be several times too low. The layer's copies are spectators, and whatever the equation names is added to them. Every structure has that same count, which stay whole on the slab but are arranged anew, and its energy is taken against the layer alone, as its own search arranged it, which needn't be the lowest way. What is added can squeeze the spectators into the rest of a small cell, which can cost more than on a wide face at this coverage. Only a metal atom that is added, bare or in a complex, may bond to spectators, and not if one of its ligands is their like. Any other bond to one counts as another species, and so as another step. Whether such a layer would form, or last at a process's temperature, isn't tested here. Each reactant and product is at its lowest found, in a cell of its own with the whole layer. But Al(CH3)3* was sought by landing the free molecule, so a lower form may lie behind a barrier. A path may pass through such a form, and the values still count from the given one.", "the_layer_alone_in_rev-vdW-DF2": {"copies_by_their_bonds": {"C to 1 Al": 3, "C to 1 Al (×2)": 2}}, "search": "The learned potential PET-MAD began 18 scans and 40 guesses with the bonds half made, tried tops in 64 further arrangements of the spectators, and refined the lowest. Another search began from a low pose of Al(CH3)3* that DFT had relaxed. DFT tried only the lowest few paths, and a lower one may exist. Moves between sites, of the spectators too, are taken to be faster than the step.", "known_errors": ["Against 15 barriers of small molecules on Ru, Rh, Ir and NiAl, derived from measurements (three are those of functionals that match molecular beams, one of them RPBE), the mean absolute error was 0.41 eV (46% of the mean size) in rev-vdW-DF2, 0.50 (55%) in r²SCAN+rVV10, 0.35 (39%) in optB88-vdW and 0.16 (18%) in RPBE. On average rev-vdW-DF2 put the 7 from the gas 0.56 eV (77%) too low, the 5 splittings on the surface 0.29 eV (31%) too low and the 3 recombinations 0.28 eV (22%) too high. In rev-vdW-DF2, 29 differences between them of over 0.2 eV (0.87 on average) were 58% off, and 86% had the right sign. So rev-vdW-DF2 missed our pass mark (0.2 eV and 25%, with differences under 50% off and 85% right in sign). RPBE met it. Trends between faces are barely tested. No measured case had a halogen, a precursor or a large ligand, or was on Mo or a silicide.", "In all 26 whole reactions that were checked against tabulated enthalpies (of metal halides, carbonyls and RuO₄), all four methods put the way from the gaseous precursor to the film too far uphill, by a mean 1.6 to 1.9 eV a molecule (47% to 57% of the mean size). Their spread doesn't show this error, and how it's shared among the steps is unknown.", "That check is of clean faces. Among spectators only two values were checked, water's binding among O on Ru and CO's barrier to burning among O on Rh (with 0.44 of a layer, against the measured 0.5), and the mean absolute error was 0.18 eV (20% of the mean size) in rev-vdW-DF2, 0.33 (37%) in r²SCAN+rVV10, 0.18 (21%) in optB88-vdW and 0.27 (30%) in RPBE. These are too few for a pass.", "A lower arrangement may exist. A fragment that is no step's reactant has seldom had such a start.", "Of 161 random states and tops on covered faces, a search twice as long from another seed found one lower by over 0.1 eV for 29 (18%), by 1.12 eV at most, and only a higher one for 25. It found one for 1 of the 2 that had none.", "In 14 random cases with no spin in the narrower cells, VASP's r²SCAN+rVV10 gave the saddles' heights over their two ends within 0.008 eV of this program's on average (1.0% of their mean size), and 0.04 eV at worst."], "outcome": "The top is a saddle that was converged on DFT's forces, with a negative curvature along its mode. DFT relaxations from its two sides gave the structures before and after it. Those could stop at 0.05 eV/Å, so either may be a shelf and no true minimum.", "top_above_the_reactants_eV": {"covered": {"rev-vdW-DF2": 1.6, "r²SCAN+rVV10": 1.73, "optB88-vdW": 1.66, "RPBE": 2.68, "range": "1.08 eV, 56% of their mean size (0.13 eV without RPBE)"}, "clean": {"rev-vdW-DF2": 0.95, "r²SCAN+rVV10": 1.13, "optB88-vdW": 0.91, "RPBE": 0.85}}, "top_above_the_free_molecule_eV": {"covered": {"rev-vdW-DF2": 0.94, "r²SCAN+rVV10": 0.99, "optB88-vdW": 0.85, "RPBE": 2.8, "range": "1.95 eV, 140% of their mean size (0.14 eV without RPBE)", "signs": "agree"}, "clean": {"rev-vdW-DF2": -0.54, "r²SCAN+rVV10": -0.58, "optB88-vdW": -0.56, "RPBE": 0.3}}, "top_above_the_products_eV": {"covered": {"rev-vdW-DF2": 1.45, "r²SCAN+rVV10": 1.62, "optB88-vdW": 1.48, "RPBE": 2.03, "range": "0.58 eV, 35% of their mean size (0.17 eV without RPBE)"}, "clean": {"rev-vdW-DF2": 0.51, "r²SCAN+rVV10": 0.49, "optB88-vdW": 0.54, "RPBE": 0.61}}, "reaction_energy_eV": {"covered": {"rev-vdW-DF2": 0.14, "r²SCAN+rVV10": 0.11, "optB88-vdW": 0.18, "RPBE": 0.65, "range": "0.54 eV, 200% of their mean size (0.07 eV without RPBE)", "signs": "agree"}, "clean": {"rev-vdW-DF2": 0.43, "r²SCAN+rVV10": 0.63, "optB88-vdW": 0.37, "RPBE": 0.24}}, "rise_of_the_top_from_the_clean_face_eV": {"rev-vdW-DF2": 1.48, "r²SCAN+rVV10": 1.58, "optB88-vdW": 1.41, "RPBE": 2.49, "range": "1.08 eV, 62% of their mean size (0.17 eV without RPBE)", "signs": "agree"}, "rates": {"about": "By transition-state theory, at kT/h over the highest in free energy of the top and the two sides, with no tunnelling, diffusion or count of equivalent paths. Where two fragments meet, a constant is per site, and is to be multiplied by both coverages. The adsorbate's atoms vibrate harmonically on a rigid slab, with imaginary modes and those under 50 cm⁻¹ raised to that, which understates the entropy of what is loosely bound. They leave out the layer's own vibrations and the entropy of its arrangements.", "°C": [200, 300, 400], "forward": {"rev-vdW-DF2_zero_point_change_to_the_top_eV": 0.04, "rev-vdW-DF2_prefactor_over_the_top_at_300_°C_per_s": "1.4e+10", "log10_rate_constant_per_s": {"rev-vdW-DF2": [-7.2, -4.3, -2.2], "r²SCAN+rVV10": [-8.6, -5.4, -3.1], "optB88-vdW": [-7.9, -4.8, -2.6], "RPBE": [-18.7, -13.8, -10.2], "range": [11.5, 9.5, 8.0], "range_without_RPBE": [1.4, 1.1, 0.9]}}, "backward": {"rev-vdW-DF2_zero_point_change_to_the_top_eV": 0.01, "rev-vdW-DF2_prefactor_over_the_top_at_300_°C_per_s": "3.8e+11", "log10_rate_constant_per_s": {"rev-vdW-DF2": [-4.0, -1.3, 0.6], "r²SCAN+rVV10": [-5.7, -2.7, -0.6], "optB88-vdW": [-4.2, -1.5, 0.4], "RPBE": [-10.1, -6.3, -3.7], "range": [6.1, 5.0, 4.3], "range_without_RPBE": [1.7, 1.4, 1.2]}}, "from_the_gas": {"about": "Of an ideal gas that is trapped at every collision, and then either leaves or takes this step, on 15 sites a nm². It assumes a free way to where the path begins, which may be a ready hole in the layer, so the real chance may be orders of magnitude lower.", "collisions_per_site_and_s_at_10_Pa": [9500.0, 8600.0, 8000.0], "log10_chance_per_collision_if_the_way_in_is_free": {"rev-vdW-DF2": [-18.1, -16.1, -14.7], "r²SCAN+rVV10": [-18.7, -16.7, -15.2], "optB88-vdW": [-17.1, -15.4, -14.1], "RPBE": [-37.9, -32.5, -28.7], "range": [20.8, 17.1, 14.6], "range_without_RPBE": [1.6, 1.3, 1.1]}}}, "in_rev-vdW-DF2": {"apart": {"Al(CH3)3*": "it lies clear of the slab", "Al(CH3)2*": "it lies clear of the slab; Al to a spectator's C (×2)", "CH3*": "C to 1 Al"}, "along_the_path": {"before": {"eV_against_the_top_on_the_structures_mesh": -0.85, "parting_Al1–C10_Å": 2.03, "bonded": "Al to 4 Al and 1 Ru; C to 1 Al (×2)"}, "top": {"eV_against_the_top_on_the_structures_mesh": 0.0, "parting_Al1–C10_Å": 3.65, "bonded": "Al to 2 Al and 2 Ru; C to 1 Al (×2)"}, "after": {"eV_against_the_top_on_the_structures_mesh": -0.69, "parting_Al1–C10_Å": 4.65, "bonded": "Al to 4 Al and 1 Ru; C to 1 Al (×2); Al to a spectator's C"}}, "at_the_top": {"bonds_to_the_slab_Å": {"Al1–Al(s)": [2.44, 2.46], "Al1–Ru(s)": [2.93, 2.94], "C6–Al(s)": [2.44], "C10–Al(s)": [2.03]}, "own_bonds_Å": {"Al1–C2": 1.99, "Al1–C6": 2.02}, "bader_charge_e": "not given, as its basins were doubtful", "work_function_eV": {"the_layer_alone": 4.07, "with_it": 4.02}, "wavenumbers_cm-1": "84i 102 135 168 170 181 198 236 250 251 265 334 436 542 549 593 594 614 629 664 696 1163 1168 1193 1378 1382 1394 1401 1410 1420 2901 2916 2921 2962 2979 2987 3000 3011 3068", "to_the_nearest_spectators_Å": ["H7–H(l) 2.01", "H12–H(l) 2.11", "H9–H(l) 2.13"], "structure_Å": "Al1 0.00 0.00 1.33; C2 -0.95 -1.00 2.77; H3 -1.32 -0.27 3.50; H4 -0.23 -1.65 3.29; H5 -1.80 -1.63 2.47; C6 1.34 1.22 2.22; H7 1.54 2.26 1.93; H8 0.79 1.33 3.17; H9 2.29 0.73 2.44; C10 -1.04 3.41 2.10; H11 -0.09 3.76 2.55; H12 -1.81 4.14 2.40; H13 -1.29 2.47 2.61; Ru(s) 1.11 -1.03 -1.19; Ru(s) -0.95 1.06 -1.24; Al(s) 1.37 1.30 -0.21; Al(s) -1.22 -1.26 -0.39; Al(s) -0.97 3.23 0.08; H(l) 2.54 4.00 1.75; H(l) -1.08 6.11 2.27; H(l) 2.23 -1.12 3.48"}}, "notes": ["Al(CH3)3* is bound differently on the clean face (Al to 4 Al and 1 Ru; C to 1 Al (×2)), so the two faces' values are of unlike states.", "Al(CH3)2* is bound differently on the clean face (Al to 4 Al and 1 Ru; C to 1 Al), so the two faces' values are of unlike states.", "Some of the clean face's values are from a cell of another width.", "In RPBE the reactant lies above the free molecule at this structure, so barriers and rates from that state mean little there."], "notes_on_the_results": {"doubts": ["In rev-vdW-DF2 1 of 4 starts of Al(CH3)2* didn't stay as they were. The lowest of those bonded to a spectator, or changed or pushed off one, 0.28 eV above the given state."]}, "run_times": ["a search for a fragment's layers with the learned potential PET-MAD (226 atoms): 6,252 s on 16 vCPUs (AMD EPYC).", "anneals by molecular dynamics, and relaxations with a learned potential, and not DFT (176 atoms): 105 s on one shared H100.", "relaxations with a learned potential, and not DFT (176 atoms): 4 s on one shared H100.", "rev-vdW-DF2 relaxation of a slab in our DFT code, 4 runs (176 atoms): 517 to 1,023 s each on 16 vCPUs (AMD EPYC).", "rev-vdW-DF2 single point on a slab in our DFT code, with a search for lower electronic states, 4 runs (176 to 189 atoms): 82 to 691 s each on 16 vCPUs (AMD EPYC, Intel Xeon).", "a search for a fragment's poses with the learned potential PET-MAD (139 atoms): 931 s on 16 vCPUs (AMD EPYC).", "a search for a step's saddles with the learned potential PET-MAD, 3 runs (139 to 189 atoms): 4,580 to 7,362 s each on 16 vCPUs (AMD EPYC, Intel Xeon).", "a search for a fragment's poses among spectators with the learned potential PET-MAD (189 atoms): 2,338 s on 16 vCPUs (AMD EPYC).", "rev-vdW-DF2 search for a saddle and its ends in our DFT code, with the learned potential PET-MAD choosing the steps, 2 runs (189 atoms): 4,728 to 5,332 s each on 16 vCPUs (Intel Xeon).", "r²SCAN+rVV10 single point on a slab in our DFT code, with a search for lower electronic states, 2 runs (176 to 189 atoms): 402 to 473 s each on 16 vCPUs (AMD EPYC, Intel Xeon).", "optB88-vdW single point on a slab in our DFT code, with a search for lower electronic states, 2 runs (176 to 189 atoms): 107 to 135 s each on 16 vCPUs (AMD EPYC).", "RPBE single point on a slab in our DFT code, with a search for lower electronic states, 2 runs (176 to 189 atoms): 85 to 94 s each on 16 vCPUs (AMD EPYC).", "rev-vdW-DF2 force constants of an adsorbate by finite differences in our DFT code, 3 runs (189 atoms): 1,076 to 3,607 s each on 16 vCPUs (Intel Xeon)."]}